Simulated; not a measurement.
{"material": "amorphous Hf₀.₆Al₀.₄O₁.₈ on monolayer MoTe₂", "family": "amorphous insulators on monolayer channels", "design": {"channel": "MoTe2", "host": "Hf", "guest": "Al", "share": 0.4, "nitrogen": 0}, "what": "one periodic stack of amorphous Hf₀.₆Al₀.₄O₁.₈ and monolayer MoTe₂, with two interfaces", "formula": "Al20Hf30Mo12H8O94Te24", "method": "A stack is periodic, with one perfect trigonal prismatic sheet of 12 formula units between the two faces of a film of the insulator. The film was melted and quenched alone by the learned potential PET-MAD, with every mass set to 25 u, and four hydrogens on each face, which extra anions balance (two H₂O in an oxide). Restraints kept it within 21 Å, the anions apart, and each hydrogen on an anion near its face. That potential, with D3's dispersion, laid the sheet on the film and set the stack's height. Then r²SCAN+rVV10 relaxed its atoms for up to about eight steps at Γ, and r²SCAN at one other k-point lined up the sheet and the film's middle by the potentials at their atoms. The insulator's edges are medians over 6 cells of the glass alone, which PET-MAD quenched and r²SCAN relaxed. They are from PBE0 with 1/ε∞ of exact exchange, in one snapshot of PET-MAD's zero-point and 300 K vibrations. The sheet is cut from the 2H crystal, as r²SCAN+rVV10 relaxes that. Its edges are the free sheet's in HSE06, each moved as spin–orbit coupling moves r²SCAN's. The code is our DFT code, but for the crystal, the spin–orbit shifts and the glass's ε∞, which are VASP's.", "check_against_measurements": {"summary": "This method failed its check, against 20 barriers for holes by photoemission on MoS₂ and WS₂ of one or more layers. A change of insulator was 1.31 eV off (root mean square), where 0.5 was allowed and predicting no change gives 1.28. The values were 1.0 eV off, and the worst, one each of TiO₂ and ZnO, 2.5 eV. Three changes of channel on silica were 0.95 eV off, against 0.57. Six conduction edges by internal photoemission were from 0.4 eV too low to 1.4 eV too high. These figures are from before hydrogen was tethered to the anions in the melt. The channel's gap, which the barrier for electrons subtracts, is unchecked, as are the density, the permittivity and the bonds.", "properties": {}}, "caveats": ["The barriers rest on the dipoles of the film's faces, which the potential and the assumed amount of hydrogen set, and the standard errors leave that out. The potential feels no long-range field, and nothing keeps a film unpolarised. So a stack's barriers are for the film's middle, between faces whose own can differ by 2 eV. An insulator that is grown on a sheet may meet it quite differently, and its screening of the sheet's gap isn't included.", "A stack has a gap if r²SCAN gives it over 0.3 eV at its one k-point. The others are averaged in, and the mean is unsound if they are the majority.", "By our own rule, a cell is partly crystallised if its cations' strongest Bragg peak is over half a perfect crystal's. Glassy ones have 0.15 to 0.4 of it, and some lie between.", "The hybrid's gaps of these glasses can miss those of real films by about 2 eV either way. Silica's is 9.9 eV against a measured 8.9 (Afanas'ev and Stesmans, 2000).", "The quick quench leaves defects in some films, such as molecules of water, or silicon with under four anions."], "this_stack": {"electron_barrier_ev": 2.009, "hole_barrier_ev": 3.195, "r2scan_gap_at_one_k_point_ev": 1.508}, "mean_of_all_stacks": {"electron_barrier_ev": 1.986, "hole_barrier_ev": 3.224, "percent_with_a_gap": 100.0}, "partly_crystallised": false, "strongest_bragg_peak_of_the_cations": 0.233, "closest_pair_across_without_hydrogen": {"atoms": "Te–O", "angstrom": 3.13}, "hydrogens_on_no_anion": 0, "oxygens_with_two_or_more_hydrogens": 0, "quench_ps": 14.1, "structure_from_learned_potential": {"lattice_angstrom": [[12.271, 0.0, 0.0], [-6.135, 10.627, 0.0], [0.0, 0.0, 23.746]], "sites_fractional": [["Mo", 0.1748, 0.6562, 0.0727], ["Te", 0.8398, 0.3237, 0.9964], ["Te", 0.8383, 0.3211, 0.1478], ["Mo", 0.3399, 0.9886, 0.07], ["Te", 0.0063, 0.654, 0.9994], ["Te", 0.0063, 0.6569, 0.1479], ["Mo", 0.1726, 0.1567, 0.0707], ["Te", 0.8384, 0.8216, 0.9952], ["Te", 0.8374, 0.8231, 0.1467], ["Mo", 0.3382, 0.4877, 0.0708], ["Te", 0.0057, 0.1567, 0.9953], ["Te", 0.0057, 0.1547, 0.1468], ["Mo", 0.5053, 0.8238, 0.0702], ["Te", 0.172, 0.4889, 0.9963], ["Te", 0.174, 0.4887, 0.1478], ["Mo", 0.5053, 0.3229, 0.0712], ["Te", 0.171, 0.9881, 0.9953], ["Te", 0.1744, 0.9899, 0.1447], ["Mo", 0.6727, 0.6553, 0.0709], ["Te", 0.3392, 0.3221, 0.9949], ["Te", 0.3385, 0.3222, 0.1472], ["Mo", 0.8388, 0.9894, 0.0708], ["Te", 0.5056, 0.6552, 0.9952], ["Te", 0.5048, 0.6567, 0.1445], ["Mo", 0.6727, 0.1566, 0.0713], ["Te", 0.3374, 0.8203, 0.9946], ["Te", 0.341, 0.8245, 0.1473], ["Mo", 0.837, 0.4878, 0.0731], ["Te", 0.5063, 0.1567, 0.9951], ["Te", 0.5052, 0.1558, 0.1464], ["Mo", 0.0043, 0.8229, 0.0718], ["Te", 0.6732, 0.4885, 0.9956], ["Te", 0.6697, 0.4889, 0.148], ["Mo", 0.0059, 0.3227, 0.0722], ["Te", 0.6725, 0.9905, 0.995], ["Te", 0.672, 0.9891, 0.1465], ["O", 0.9205, 0.0543, 0.3162], ["O", 0.1001, 0.18, 0.4213], ["O", 0.9348, 0.4444, 0.4881], ["Hf", 0.8429, 0.2408, 0.6631], ["O", 0.1617, 0.0235, 0.3885], ["O", 0.4067, 0.4764, 0.6292], ["O", 0.239, 0.1523, 0.8621], ["Al", 0.8378, 0.1354, 0.3353], ["O", 0.4277, 0.1504, 0.7396], ["O", 0.6221, 0.2026, 0.7985], ["Hf", 0.4729, 0.8914, 0.5849], ["O", 0.8557, 0.1337, 0.4096], ["O", 0.2113, 0.2912, 0.3161], ["Al", 0.8679, 0.7508, 0.829], ["O", 0.4846, 0.3804, 0.8019], ["O", 0.5872, 0.3582, 0.4531], ["Hf", 0.0882, 0.5298, 0.7188], ["Al", 0.9827, 0.557, 0.8503], ["Hf", 0.5385, 0.0681, 0.7325], ["O", 0.6669, 0.6001, 0.7142], ["Al", 0.9026, 0.6705, 0.5696], ["O", 0.861, 0.4041, 0.8563], ["O", 0.9139, 0.7416, 0.7579], ["O", 0.7925, 0.5736, 0.5167], ["O", 0.8916, 0.4212, 0.7003], ["O", 0.8802, 0.5665, 0.2936], ["O", 0.2092, 0.8927, 0.679], ["Hf", 0.5285, 0.1518, 0.4714], ["O", 0.5573, 0.5146, 0.3886], ["O", 0.0938, 0.5686, 0.3042], ["Hf", 0.3998, 0.3053, 0.5946], ["O", 0.7079, 0.6623, 0.8377], ["O", 0.1628, 0.0274, 0.5269], ["O", 0.7534, 0.4097, 0.3699], ["O", 0.315, 0.3, 0.5158], ["Hf", 0.1062, 0.7908, 0.7467], ["Al", 0.7268, 0.009, 0.4528], ["O", 0.9492, 0.3478, 0.5975], ["O", 0.1087, 0.7931, 0.3465], ["Hf", 0.318, 0.5933, 0.6084], ["O", 0.0145, 0.2894, 0.5051], ["O", 0.8651, 0.0828, 0.6455], ["O", 0.3414, 0.7632, 0.6424], ["O", 0.0169, 0.8198, 0.5917], ["O", 0.7261, 0.1584, 0.5985], ["Hf", 0.5701, 0.5639, 0.7879], ["O", 0.9992, 0.0835, 0.7518], ["Al", 0.6437, 0.7041, 0.4178], ["Hf", 0.8293, 0.2639, 0.5299], ["Hf", 0.8107, 0.3335, 0.7816], ["O", 0.1269, 0.6161, 0.8827], ["O", 0.6891, 0.0032, 0.3244], ["O", 0.0908, 0.0467, 0.6466], ["O", 0.2866, 0.8632, 0.5589], ["O", 0.4989, 0.0116, 0.6498], ["Al", 0.0885, 0.4035, 0.5577], ["O", 0.7087, 0.4253, 0.7591], ["Hf", 0.4017, 0.7192, 0.7307], ["O", 0.6402, 0.7882, 0.2584], ["Hf", 0.5623, 0.3327, 0.3648], ["Al", 0.0393, 0.9687, 0.5795], ["O", 0.5897, 0.7585, 0.3617], ["Hf", 0.1043, 0.1167, 0.3354], ["Al", 0.2315, 0.9324, 0.5119], ["O", 0.4749, 0.2186, 0.5371], ["O", 0.5539, 0.6298, 0.4782], ["O", 0.061, 0.3945, 0.3951], ["Hf", 0.082, 0.0532, 0.8197], ["Hf", 0.0888, 0.6192, 0.4811], ["Al", 0.0021, 0.1051, 0.6787], ["O", 0.2878, 0.2633, 0.676], ["O", 0.5715, 0.3557, 0.6316], ["O", 0.1207, 0.0269, 0.269], ["O", 0.7213, 0.2504, 0.46], ["O", 0.3209, 0.4496, 0.4236], ["O", 0.9881, 0.5885, 0.7771], ["O", 0.3351, 0.8958, 0.3709], ["O", 0.9412, 0.6764, 0.8686], ["O", 0.9552, 0.9022, 0.8553], ["O", 0.3698, 0.1297, 0.6252], ["Al", 0.2101, 0.9107, 0.3994], ["O", 0.1574, 0.9746, 0.7674], ["Hf", 0.5226, 0.9858, 0.3554], ["O", 0.6719, 0.2183, 0.6889], ["O", 0.7928, 0.749, 0.3827], ["Hf", 0.161, 0.7471, 0.6198], ["O", 0.5289, 0.1522, 0.3705], ["Al", 0.0005, 0.2391, 0.7682], ["O", 0.4768, 0.3528, 0.3009], ["O", 0.7903, 0.5787, 0.6249], ["O", 0.4405, 0.715, 0.5509], ["O", 0.186, 0.5536, 0.5267], ["O", 0.2616, 0.5198, 0.7023], ["Al", 0.0091, 0.2505, 0.4354], ["Al", 0.6062, 0.762, 0.5286], ["O", 0.6407, 0.9015, 0.5741], ["O", 0.9112, 0.972, 0.5577], ["O", 0.5449, 0.4648, 0.5511], ["O", 0.6932, 0.8526, 0.4629], ["O", 0.14, 0.5725, 0.6338], ["O", 0.5806, 0.9986, 0.4323], ["O", 0.4614, 0.6376, 0.7849], ["Al", 0.4913, 0.7094, 0.3005], ["O", 0.4278, 0.8138, 0.3006], ["O", 0.1428, 0.8122, 0.462], ["O", 0.3223, 0.5846, 0.3382], ["O", 0.0191, 0.6698, 0.6808], ["O", 0.4939, 0.8977, 0.7551], ["Hf", 0.3806, 0.4255, 0.3396], ["Hf", 0.2361, 0.1575, 0.4586], ["Hf", 0.4688, 0.4421, 0.469], ["Al", 0.228, 0.5095, 0.4006], ["O", 0.9033, 0.8216, 0.2901], ["O", 0.197, 0.3942, 0.6001], ["Hf", 0.5893, 0.6088, 0.6392], ["O", 0.7958, 0.0891, 0.514], ["O", 0.0322, 0.6462, 0.5559], ["Al", 0.8021, 0.0123, 0.5773], ["Hf", 0.5675, 0.1849, 0.6059], ["O", 0.4587, 0.5568, 0.2736], ["Hf", 0.9237, 0.7055, 0.3508], ["Al", 0.2312, 0.3714, 0.671], ["O", 0.2228, 0.707, 0.7486], ["O", 0.3295, 0.039, 0.4571], ["Hf", 0.7833, 0.4455, 0.4571], ["Al", 0.6811, 0.4589, 0.5743], ["O", 0.5028, 0.6997, 0.6664], ["O", 0.3782, 0.2765, 0.4055], ["Hf", 0.8317, 0.5724, 0.711], ["O", 0.2149, 0.645, 0.4152], ["Al", 0.5498, 0.2939, 0.7754], ["Hf", 0.2481, 0.7144, 0.3356], ["O", 0.7212, 0.3451, 0.5565], ["O", 0.067, 0.2732, 0.6939], ["Hf", 0.9409, 0.445, 0.3434], ["O", 0.9459, 0.5905, 0.4111], ["O", 0.6832, 0.7166, 0.5788], ["O", 0.8393, 0.1915, 0.7504], ["O", 0.0373, 0.3982, 0.7793], ["O", 0.8739, 0.2804, 0.3098], ["Hf", 0.26, 0.0833, 0.6909], ["O", 0.5271, 0.0491, 0.5373], ["Hf", 0.7593, 0.8629, 0.3168], ["O", 0.0423, 0.2049, 0.8366], ["H", 0.5256, 0.5542, 0.2536], ["H", 0.9809, 0.8875, 0.2718], ["H", 0.1944, 0.0252, 0.2565], ["H", 0.9274, 0.5976, 0.2589], ["H", 0.9716, 0.715, 0.9051], ["H", 0.3159, 0.2289, 0.8533], ["H", 0.1801, 0.5833, 0.8717], ["H", 0.0753, 0.2663, 0.8663]]}, "structure_after_r2scan": {"lattice_angstrom": [[12.271, 0.0, 0.0], [-6.135, 10.627, 0.0], [0.0, 0.0, 23.746]], "sites_fractional": [["Mo", 0.1846, 0.5995, 0.0675], ["Te", 0.8364, 0.2671, 0.9878], ["Te", 0.8353, 0.265, 0.1462], ["Mo", 0.3224, 0.918, 0.0666], ["Te", 0.001, 0.5973, 0.9998], ["Te", 0.0016, 0.599, 0.137], ["Mo", 0.1841, 0.1002, 0.0668], ["Te", 0.8346, 0.7663, 0.9888], ["Te", 0.8354, 0.7667, 0.1458], ["Mo", 0.3205, 0.4178, 0.0674], ["Te", 0.0032, 0.1011, 0.9974], ["Te", 0.0029, 0.1006, 0.1365], ["Mo", 0.5037, 0.7822, 0.067], ["Te", 0.1696, 0.4334, 0.9882], ["Te", 0.1693, 0.4331, 0.1467], ["Mo", 0.5028, 0.2815, 0.0677], ["Te", 0.1696, 0.9328, 0.9881], ["Te", 0.1704, 0.9324, 0.1448], ["Mo", 0.6847, 0.5987, 0.0669], ["Te", 0.3373, 0.2678, 0.9888], ["Te", 0.3353, 0.266, 0.1465], ["Mo", 0.8216, 0.9195, 0.067], ["Te", 0.5028, 0.5992, 0.9974], ["Te", 0.504, 0.5998, 0.1348], ["Mo", 0.6844, 0.1007, 0.0663], ["Te", 0.3368, 0.7657, 0.9881], ["Te", 0.3367, 0.7664, 0.146], ["Mo", 0.8192, 0.4164, 0.0677], ["Te", 0.5028, 0.1005, 0.9972], ["Te", 0.5032, 0.0995, 0.1364], ["Mo", 0.0021, 0.7807, 0.0673], ["Te", 0.669, 0.432, 0.9879], ["Te", 0.6688, 0.4328, 0.1468], ["Mo", 0.0029, 0.2822, 0.0672], ["Te", 0.6696, 0.9335, 0.9876], ["Te", 0.6705, 0.9363, 0.1454], ["O", 0.9215, 0.068, 0.3176], ["O", 0.0993, 0.1921, 0.4218], ["O", 0.933, 0.4571, 0.4906], ["Hf", 0.8421, 0.2552, 0.6639], ["O", 0.162, 0.0362, 0.3893], ["O", 0.4024, 0.4854, 0.631], ["O", 0.2363, 0.1611, 0.8615], ["Al", 0.8377, 0.1478, 0.336], ["O", 0.4312, 0.1605, 0.7408], ["O", 0.629, 0.2184, 0.7994], ["Hf", 0.4727, 0.9057, 0.5863], ["O", 0.855, 0.1469, 0.4106], ["O", 0.2123, 0.3038, 0.3184], ["Al", 0.8717, 0.7626, 0.8316], ["O", 0.4861, 0.3906, 0.8014], ["O", 0.5874, 0.3727, 0.4547], ["Hf", 0.0892, 0.5427, 0.719], ["Al", 0.9935, 0.575, 0.8529], ["Hf", 0.5462, 0.0828, 0.7343], ["O", 0.6663, 0.6115, 0.7151], ["Al", 0.9026, 0.6833, 0.5707], ["O", 0.8692, 0.423, 0.86], ["O", 0.9148, 0.7529, 0.7598], ["O", 0.7918, 0.5856, 0.5183], ["O", 0.8927, 0.4355, 0.7006], ["O", 0.8851, 0.5816, 0.2949], ["O", 0.2092, 0.9058, 0.6807], ["Hf", 0.5264, 0.1659, 0.4725], ["O", 0.5549, 0.5272, 0.3904], ["O", 0.0964, 0.5812, 0.3063], ["Hf", 0.3971, 0.3157, 0.5957], ["O", 0.7122, 0.6681, 0.839], ["O", 0.1631, 0.0414, 0.5288], ["O", 0.7529, 0.4242, 0.3713], ["O", 0.3133, 0.313, 0.5173], ["Hf", 0.1072, 0.8033, 0.7486], ["Al", 0.726, 0.0213, 0.4532], ["O", 0.9479, 0.3612, 0.5984], ["O", 0.1106, 0.805, 0.3485], ["Hf", 0.3178, 0.6063, 0.6087], ["O", 0.0124, 0.3005, 0.5064], ["O", 0.8656, 0.0971, 0.6462], ["O", 0.3412, 0.7757, 0.6432], ["O", 0.0178, 0.8325, 0.5932], ["O", 0.7259, 0.1701, 0.5994], ["Hf", 0.573, 0.5747, 0.7894], ["O", 0.9966, 0.0959, 0.752], ["Al", 0.6425, 0.7147, 0.4191], ["Hf", 0.8274, 0.2747, 0.5308], ["Hf", 0.8202, 0.3548, 0.7847], ["O", 0.1447, 0.6347, 0.8775], ["O", 0.6891, 0.0144, 0.3268], ["O", 0.0912, 0.0589, 0.6478], ["O", 0.2864, 0.8769, 0.56], ["O", 0.5018, 0.0247, 0.6513], ["Al", 0.0865, 0.4167, 0.5583], ["O", 0.7128, 0.4403, 0.7615], ["Hf", 0.4034, 0.7308, 0.731], ["O", 0.6442, 0.7998, 0.2601], ["Hf", 0.5609, 0.3475, 0.3658], ["Al", 0.039, 0.9813, 0.5809], ["O", 0.5904, 0.77, 0.3628], ["Hf", 0.1053, 0.1282, 0.335], ["Al", 0.2305, 0.9459, 0.5133], ["O", 0.4722, 0.2322, 0.5381], ["O", 0.5541, 0.6417, 0.48], ["O", 0.0609, 0.4087, 0.3977], ["Hf", 0.0777, 0.065, 0.8206], ["Hf", 0.0869, 0.6324, 0.4818], ["Al", 0.0027, 0.1187, 0.6789], ["O", 0.285, 0.2735, 0.6777], ["O", 0.5698, 0.37, 0.633], ["O", 0.1271, 0.0436, 0.2687], ["O", 0.7197, 0.2632, 0.4616], ["O", 0.3195, 0.4614, 0.4259], ["O", 0.9855, 0.596, 0.7785], ["O", 0.337, 0.9085, 0.3738], ["O", 0.9626, 0.703, 0.8691], ["O", 0.9513, 0.9154, 0.8563], ["O", 0.37, 0.1415, 0.6271], ["Al", 0.2112, 0.9243, 0.4008], ["O", 0.1554, 0.9876, 0.7682], ["Hf", 0.523, 0.0008, 0.3565], ["O", 0.671, 0.2348, 0.6882], ["O", 0.7918, 0.7579, 0.3842], ["Hf", 0.161, 0.7612, 0.621], ["O", 0.5282, 0.1662, 0.3726], ["Al", 0.9981, 0.2498, 0.7685], ["O", 0.4762, 0.37, 0.3025], ["O", 0.7912, 0.5908, 0.626], ["O", 0.4395, 0.7277, 0.5511], ["O", 0.1846, 0.5656, 0.5266], ["O", 0.2605, 0.5322, 0.7033], ["Al", 0.0089, 0.2629, 0.4364], ["Al", 0.6051, 0.7747, 0.5298], ["O", 0.6398, 0.9142, 0.5755], ["O", 0.9101, 0.9834, 0.5593], ["O", 0.5436, 0.4783, 0.5535], ["O", 0.6915, 0.8645, 0.464], ["O", 0.1394, 0.5859, 0.6342], ["O", 0.5796, 0.0106, 0.4332], ["O", 0.4654, 0.6501, 0.7844], ["Al", 0.4946, 0.7258, 0.3011], ["O", 0.4301, 0.8284, 0.3024], ["O", 0.1412, 0.8258, 0.4635], ["O", 0.3236, 0.5993, 0.3424], ["O", 0.0203, 0.6833, 0.6827], ["O", 0.498, 0.9096, 0.7542], ["Hf", 0.3797, 0.443, 0.3402], ["Hf", 0.2345, 0.1704, 0.4594], ["Hf", 0.4673, 0.4539, 0.4709], ["Al", 0.228, 0.5238, 0.4041], ["O", 0.9111, 0.8406, 0.2938], ["O", 0.194, 0.4069, 0.6012], ["Hf", 0.587, 0.6163, 0.6395], ["O", 0.7941, 0.1, 0.5149], ["O", 0.0321, 0.659, 0.5572], ["Al", 0.8013, 0.0247, 0.5785], ["Hf", 0.5666, 0.1977, 0.6074], ["O", 0.4507, 0.5721, 0.2733], ["Hf", 0.926, 0.719, 0.3523], ["Al", 0.2319, 0.3847, 0.6715], ["O", 0.223, 0.7193, 0.749], ["O", 0.3282, 0.0515, 0.4584], ["Hf", 0.7822, 0.4576, 0.4583], ["Al", 0.6804, 0.4712, 0.5755], ["O", 0.4995, 0.7083, 0.6657], ["O", 0.379, 0.2889, 0.4083], ["Hf", 0.8325, 0.5856, 0.7122], ["O", 0.2143, 0.6591, 0.4173], ["Al", 0.554, 0.3057, 0.7764], ["Hf", 0.2499, 0.728, 0.3374], ["O", 0.7175, 0.3552, 0.558], ["O", 0.0665, 0.2867, 0.6947], ["Hf", 0.9424, 0.4589, 0.3446], ["O", 0.947, 0.6021, 0.4126], ["O", 0.6806, 0.7284, 0.5807], ["O", 0.8368, 0.2048, 0.7512], ["O", 0.0336, 0.4089, 0.7795], ["O", 0.8733, 0.2937, 0.3119], ["Hf", 0.2614, 0.0955, 0.6933], ["O", 0.5266, 0.0633, 0.5384], ["Hf", 0.7611, 0.8753, 0.3188], ["O", 0.043, 0.2199, 0.8368], ["H", 0.5087, 0.5684, 0.2469], ["H", 0.9865, 0.9032, 0.273], ["H", 0.194, 0.0448, 0.2474], ["H", 0.9332, 0.6089, 0.2601], ["H", 0.0043, 0.7521, 0.9023], ["H", 0.3131, 0.2391, 0.8545], ["H", 0.1975, 0.6044, 0.8629], ["H", 0.0769, 0.2817, 0.8663]]}, "definitions": "The barrier for holes is the channel's valence edge less the insulator's, and that for electrons is the insulator's conduction edge less the channel's. By our own rule, the glass's valence edge passes over one filled level for every 20 anions, which in oxides usually puts it 0.2 to 0.7 eV under the highest, and with nitrogen can put it further. Its conduction edge passes over up to as many empty levels that are spread over fewer than ten atoms.", "run_times": ["r²SCAN and HSE06 on the channel in our DFT code, 2 runs (3 to 12 atoms): 17 to 235 s each on 16 vCPUs (AMD EPYC, Intel Xeon).", "melt, quench and vibrations of the glass with PET-MAD, 6 runs (112 atoms): 1,629 to 2,533 s each on 4 vCPUs (AMD EPYC).", "r²SCAN relaxation of the glass in our DFT code, 6 runs (112 atoms): 223 to 724 s each on 16 vCPUs (AMD EPYC, Intel Xeon).", "levels of the glass in our DFT code, once with HSE06 and twice with dielectric-dependent PBE0, 6 runs (112 atoms): 414 to 774 s each on 16 vCPUs (AMD EPYC, Intel Xeon).", "melt and quench of the film with PET-MAD, 16 runs (152 atoms): 2,379 to 5,106 s each on 4 vCPUs (AMD EPYC).", "relaxation of the sheet on the film with PET-MAD and D3, 16 runs (188 atoms): 574 to 881 s each on 4 vCPUs (AMD EPYC).", "r²SCAN+rVV10 relaxation of the stack in our DFT code, 16 runs (188 atoms): 121 to 443 s each on 16 vCPUs (AMD EPYC, Intel Xeon)."]}